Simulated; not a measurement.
{"formula": "Sr3Ni4Sb4", "space_group": "I-43m", "property": "orbital make-up of the electronic states", "method": {"name": "r²SCAN, with Löwdin's projections of the states", "program": "our DFT code", "known_error": "In our tests on 61 crystals, our DFT code and VASP agreed within 0.05 eV on a centre and 1 point on a share nine times in ten, but another choice of orbitals often changes a share by 10 to 60% of itself, and typically moves a centre by 0.1 eV, or by 0.3 for an early metal's d and 0.7 for a metal's p."}, "notes": ["Our DFT code projects the states on free atoms' orbitals, made orthogonal by Löwdin's method, and our own script averages over energy, so counts and shares are approximate.", "A shell's centre is the mean energy of the middle 80% of its filled states, over all its element's atoms, and its marks are the means around their 10% and 90% points. Its count includes its share of the bonds, so a formally empty shell has one too.", "Energies are from the Fermi level, and states are counted down to −12 eV, or −17 for Sb 5s and Sb 5p. A shell may have gaps between its marks, so its centre is a mean and needn't be a level. Weight in a distant band can pull a mark far out, and the centre too.", "Densities of states are of both spins, and are converged to about 5%, except beside narrow peaks and in dips. Those at the Fermi level are averaged over about 0.1 eV, so beside a steep edge they take in its tail.", "The rest of the states lies in shells that aren't named, such as most elements' outer s, or in no orbital, as between the atoms. Most metals' empty p shells aren't projected on, so their neighbours' counts and shares take in part of that weight.", "The empty d shell of Sr is projected on for the shares, and not for the counts.", "The d shell of Sr is wide enough to take in part of the neighbours' states, so its weight at the Fermi level can be too high.", "These states are calculated without spin–orbit coupling, which would split Sb 5p."], "structure": {"cell": {"a": 7.934}, "sites": [["Sr", "6b", 0, 0.5, 0.5], ["Ni", "8c", 0.13, 0.13, 0.13], ["Sb", "8c", 0.3134, 0.3134, 0.3134]], "relaxed_in": "r²SCAN", "starting_structure": "a calculated one from the Alexandria database"}, "values": {"filled_shells": {"Ni 3d": {"electrons_per_atom": 9.0, "centre_eV": -1.86, "lower_mark_eV": -3.3, "upper_mark_eV": -0.8}, "Sb 5s": {"electrons_per_atom": 1.7, "centre_eV": -10.03, "lower_mark_eV": -10.8, "upper_mark_eV": -7.1}, "Sb 5p": {"electrons_per_atom": 4.2, "centre_eV": -3.33, "lower_mark_eV": -5.1, "upper_mark_eV": -0.9}}, "states_at_the_fermi_level_per_eV_per_atom": 0.58, "mean_states_per_eV_per_atom_in_ranges_from_the_fermi_level": {"−1.5 to 0 eV": 0.85, "−0.3 to 0 eV": 0.44, "0 to 0.3 eV": 0.66, "0 to 1.5 eV": 0.37}, "shares_at_the_fermi_level_percent": {"Ni 3d": 51, "Sb 5p": 31, "Sr 4d": 9, "Sb 5s": 3, "the rest": 5}, "states_at_the_fermi_level_per_eV_per_atom_of_its_element": {"Sr 4d": 0.19, "Ni 3d": 0.82, "Sb 5s": 0.052, "Sb 5p": 0.5}}, "ground_state": {"method": "r²SCAN", "program": "our DFT code", "energy_above_hull_meV_per_atom": 98, "magnetic_order": "none"}, "notes_on_the_results": {"notes": ["Within 1.5 eV of the Fermi level the density of states, per eV and atom and averaged over about 0.1 eV, is highest (1.88) at the lower end of that range. Within 1.5 eV of the Fermi level it is lowest (0.054) at +1.30 eV."]}, "run_times": {"this_property": ["Our DFT code, r²SCAN single point with density of states, 2 runs (11 atoms, 7×7×7 k-mesh, 12×12×12 k-mesh for the density of states): 20 to 37 s each on 16 vCPUs (AMD EPYC).", "Of these, the runs added for the analysis of the shells (methods run: r²SCAN) used 9.9 vCPU-minutes.", "Of these, the runs added for the analysis of the Fermi level (methods run: r²SCAN) used 5.3 vCPU-minutes.", "A calculation may also rest on runs that weren't added for it."]}}